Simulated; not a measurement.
{"formula": "C20H13ClS", "space_group": "P-1", "property": "spin–orbit splittings at the band edges", "method": {"name": "r²SCAN with spin–orbit coupling", "program": "dft", "known_error": "In our tests on 11 semiconductors with no atom heavier than tellurium, r²SCAN's split-off energies were typically 5% under the measured ones (in Carrier and Wei, arXiv:cond-mat/0403409), while its gaps are usually too narrow, and its spin splittings have had only one test against measurement (Sakano et al., arXiv:1205.3005)."}, "notes": ["The bands, and so the gap, were made self-consistent with spin–orbit coupling, with no atom moved.", "The crystal has an inversion, which with time reversal keeps every level twofold, so no band's spins are split.", "Coordinates of k are in the reciprocal axes of the conventional cell."], "caution": "The crystal's structure or ground state is in some doubt; see the notes after the results.", "values": {"r²SCAN_gap_without_the_coupling_eV": 1.8, "r²SCAN_gap_with_the_coupling_eV": 1.8, "valence_top_at": "zone-boundary point k = (0, 0.5, 0)", "conduction_bottom_at": "Γ", "valence_spin_splitting_meV": 0, "valence_spin_splitting_coefficient_α_eV_Å": 0, "conduction_spin_splitting_meV": 0, "conduction_spin_splitting_coefficient_α_eV_Å": 0}, "structure": {"cell": {"a": 5.432, "b": 11.051, "c": 13.113, "alpha": 106.38, "beta": 93.94, "gamma": 100.42}, "sites": [["C", "2i", 0.014, 0.1378, 0.1126], ["C", "2i", 0.0724, 0.376, 0.5809], ["C", "2i", 0.0522, 0.3691, 0.1759], ["C", "2i", 0.0832, 0.7536, 0.8843], ["C", "2i", 0.0868, 0.3284, 0.4739], ["C", "2i", 0.1026, 0.7742, 0.5929], ["C", "2i", 0.1299, 0.6767, 0.3709], ["C", "2i", 0.1505, 0.6322, 0.2607], ["C", "2i", 0.216, 0.2058, 0.8641], ["C", "2i", 0.25, 0.1519, 0.1681], ["C", "2i", 0.2361, 0.1608, 0.7573], ["C", "2i", 0.2867, 0.3808, 0.2326], ["C", "2i", 0.3042, 0.8258, 0.5505], ["C", "2i", 0.3244, 0.7801, 0.4392], ["C", "2i", 0.3554, 0.6867, 0.2163], ["C", "2i", 0.3864, 0.2728, 0.2285], ["C", "2i", 0.3825, 0.6443, 0.1056], ["C", "2i", 0.4098, 0.3036, 0.9332], ["C", "2i", 0.449, 0.212, 0.7136], ["C", "2i", 0.4699, 0.1684, 0.6046], ["H", "2i", 0.0954, 0.9568, 0.9319], ["H", "2i", 0.0879, 0.8107, 0.6777], ["H", "2i", 0.0507, 0.168, 0.8961], ["H", "2i", 0.0881, 0.0859, 0.7036], ["H", "2i", 0.2168, 0.4552, 0.6313], ["H", "2i", 0.2444, 0.3696, 0.4394], ["H", "2i", 0.2656, 0.7651, 0.9291], ["H", "2i", 0.2362, 0.5689, 0.0519], ["H", "2i", 0.3202, 0.0934, 0.552], ["H", "2i", 0.3939, 0.4749, 0.2794], ["H", "2i", 0.3911, 0.3388, 1.0178], ["H", "2i", 0.4529, 0.9028, 0.6013], ["H", "2i", 0.431, 0.7172, 0.7278], ["S", "2i", 0.0841, 0.4972, 0.8235], ["Cl", "2i", 0.38, 0.0175, 0.1622]], "relaxed_in": "r²SCAN+rVV10", "starting_structure": "a measured one from the Crystallography Open Database"}, "ground_state": {"method": "r²SCAN+rVV10", "program": "dft", "energy_above_hull_meV_per_atom": 169, "magnetic_order": "none"}, "notes_on_the_results": {"notes": ["Without the coupling, neither edge is a threefold level that lies clear of the other bands, so no split-off energy is given.", "The remaining notes are on the crystal's structure and ground state.", "Its volume ends 7% smaller than in the measured structure from which it began. The calculation leaves out thermal and zero-point expansion.", "In our tests on crystals of molecules, so narrow a gap in r²SCAN+rVV10 was typically 25 to 40% narrower than HSE06's, which may itself be too narrow."]}, "run_times": {"this_property": ["r²SCAN single point, 2 runs (70 atoms): 18 s (16 k-points) and 25 s (60 k-points) on 16 vCPUs (Intel Xeon).", "r²SCAN single point with band energies, 2 runs (70 atoms, 16 k-points): 26 s (bands at 16 k-points) and 75 s (bands at 86 k-points) on 16 vCPUs (Intel Xeon).", "r²SCAN+SOC single point with band energies (70 atoms, 16 k-points, with a search for the band edges over many further k-points): 25 s on 16 vCPUs (AMD EPYC).", "Together these used 45 vCPU-minutes."]}}